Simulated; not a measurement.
{"formula": "KLaPuCl6", "space_group": "P-31c", "property": "relaxed structure and formation energy", "method": {"name": "r²SCAN+rVV10", "program": "dft", "known_error": "On compounds of Pa to Cm in our tests, with or without rVV10, it missed over 50 measured formation enthalpies by 0.07 to 0.08 eV per atom and 147 volumes by 2.2% on average."}, "notes": ["A learned potential took the relaxation's first steps, and DFT finished it. No distortion of lower symmetry was looked for, except any that an order of spins or orbitals brings, so the crystal may be unstable against one.", "The values with spin–orbit coupling rest on a further run, with no atom moved and the spins started along c. All the others leave it out. With Pa to Cm we haven't tested the coupling's effect on the formation energy against measurement, and it can differ much between functionals and between programs.", "The hull is built from a list of measured and predicted phases of these elements, in the same method. Most of those were relaxed by a learned potential and then loosely by DFT, which in a few left the potential's cell as it was.", "In our tests the cohesive energies of Th to Cm missed by up to 1 eV per atom.", "The density takes Pu's mass number as 244.", "Our list of phases has no other structure of this formula, so none was compared.", "A partly filled 5f shell has several states in r²SCAN, and a calculation can end in one that is up to 0.1 eV per atom above the lowest, with another gap and another ranking of the magnetic orders.", "The moments on plutonium are the spins alone, without the orbital moment, which opposes the spin and is usually as large or larger. The real moments on plutonium, and their order, may be quite different, or they may vanish. With five 5f electrons plutonium's real moment is about 1 μB at most, and with six it is zero, so a larger spin here doesn't mean a larger real moment.", "Plutonium has no stable isotope, so this crystal is radioactive.", "Its two gaps alone don't show whether spin–orbit coupling has inverted the bands.", "With spin–orbit coupling a gap in r²SCAN+rVV10 is usually too narrow, unless the bands are inverted, so it needn't be nearer the real one than the gap without.", "r²SCAN+rVV10 can choose the wrong magnetic order, or give one to a crystal that really has none."], "caution": "Some of these results are doubtful; see the notes after them.", "structure": {"cell": {"a": 7.386, "c": 12.51}, "sites": [["K", "2b", 0, 0, 0], ["La", "2c", "1/3", "2/3", 0.25], ["Pu", "2d", "2/3", "1/3", 0.25], ["Cl", "12i", 0.0021, 0.3601, 0.1282]], "relaxed_in": "r²SCAN+rVV10", "before_relaxation": {"source": "a calculated one from the Alexandria database", "space_group": "P-31c", "cell": {"a": 7.37, "c": 13.602}, "sites": [["K", "2b", 0, 0, 0], ["La", "2c", "1/3", "2/3", 0.25], ["Pu", "2d", "2/3", "1/3", 0.25], ["Cl", "12i", 0.0004, 0.3615, 0.1354]]}}, "values": {"formation_energy_eV_per_atom": -2.482, "energy_above_hull_meV_per_atom": 103, "cohesive_energy_eV_per_atom": 4.34, "band_gap_eV": 0.57, "gap_is_direct": true, "least_direct_gap_eV": 0.57, "density_g_per_cm3": 3.57, "volume_Å3_per_atom": 32.83, "magnetic_order": "ferromagnetic", "kind_of_order_is_decided_in_this_method": false, "net_moment_μB_per_formula_unit": 6.0, "formation_energy_with_spin_orbit_eV_per_atom": -2.448, "band_gap_with_spin_orbit_eV": 0.37, "dimensions_of_bonding": 3, "is_polar": false, "nearest_neighbours_Å": {"La–Cl": 2.81, "Pu–Cl": 2.83, "K–Cl": 3.1}, "neighbours": {"K": "6 Cl at 3.10 Å [KCl₆ octahedron, angles 84 to 96°]", "La": "6 Cl at 2.81 Å [LaCl₆ octahedron, angles 82 to 93°]", "Pu": "6 Cl at 2.83 Å [PuCl₆ octahedron, angles 81 to 94°]", "Cl": "1 La at 2.81 Å, 1 Pu at 2.83 Å and 1 K at 3.10 Å"}, "lowest_mixture_of_other_formulas": [{"formula": "KLaCl4", "space_group": "Pnma", "share_of_atoms": 0.667, "formation_energy_eV_per_atom": -2.708, "structure_is_from": "Alexandria"}, {"formula": "Pu2Cl5", "space_group": "C2/c", "share_of_atoms": 0.311, "formation_energy_eV_per_atom": -2.505, "structure_is_from": "OQMD"}, {"formula": "Pu", "share_of_atoms": 0.022}], "energy_above_that_mixture_meV_per_atom": 103}, "notes_on_the_results": {"notes": ["Through its 6 Cl, La shares edges with 3 Pu. Through its 6 Cl, Pu shares edges with 3 La. That count leaves out K.", "The formation energy is relative to bcc K, double hcp La, distorted δ-Pu (not its usual form, antiferromagnetic in r²SCAN+rVV10, unlike the real metal) and Cl₂ molecules.", "The magnetic order is undecided, since the lowest states are too close to rank with confidence.", "The band gap is direct, at a point near k = (0.54, −0.1, 0.24). Both edges of the gap belong to the majority spin. The valence bands are as high at M, to within 0.01 eV. The conduction bands are as low at a point near k = (0.54, −0.25, 0.33), to within 0.01 eV. r²SCAN puts the filled 5f levels of plutonium too high and the empty ones too low, so the real gap may be much wider than r²SCAN's, as it was by 1.5 to 2 eV in our tests of three dioxides. Here k is in the reciprocal axes of the conventional cell."]}, "run_times": {"relaxation_and_ground_state": ["The learned potential PET-OMat, first guess at the structure, which DFT may not use (18 atoms): 7 s on 4 vCPUs (AMD EPYC).", "r²SCAN+rVV10 single point, 18 runs (spin-polarised): from 21 s (18 atoms, 48 k-points, light settings) to 3.1 min (36 atoms, 50 k-points) on 16 vCPUs, summing to 21 min.", "r²SCAN+rVV10 relaxation, 4 runs (spin-polarised): from 61 s (18 atoms, 48 k-points, 2 steps) to 17 min (36 atoms, 32 k-points, 10 steps) on 16 vCPUs, summing to 23 min.", "r²SCAN+rVV10 single point with band energies, 3 runs (18 atoms, spin-polarised): from 39 s (32 k-points, bands at 16 k-points) to 2.3 min (100 k-points, bands at 39 k-points) on 16 vCPUs, summing to 3.7 min.", "r²SCAN+rVV10+SOC single point with band energies, 2 runs (18 atoms, 32 k-points): 4.1 min (bands at 16 k-points) and 13 min (with a search for the band edges over many further k-points) on 16 vCPUs (Intel Xeon).", "Together these used 17 vCPU-hours."]}}